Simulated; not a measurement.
{"formula": "KCr5S8", "space_group": "C2/m", "property": "band gap and magnetic moments under pressure", "method": {"name": "r²SCAN, from cells of slightly less and more volume with the shape and atoms relaxed, at 0 K", "program": "dft", "known_error": "In our tests of r²SCAN on nine mostly stiff crystals without moments, the gap's dE/d ln V was on average 1.0 eV from the measured one and its dE/dP 7 meV per GPa, though a soft crystal's error per GPa can be many times that, and those tests say nothing of a magnet's slopes."}, "notes": ["The remaining notes are on the crystal's structure and ground state.", "r²SCAN can choose the wrong magnetic order, or give one to a crystal that really has none."], "caution": "The crystal's structure or ground state is in some doubt; see the notes after the results.", "values": {"gap_slope_with_pressure_meV_per_GPa": -30.9, "gap_slope_with_log_volume_eV": 1.84, "least_direct_gap_slope_with_log_volume_eV": 1.89, "log_moment_slope_with_log_volume": 0.32, "hydrostatic_bulk_modulus_GPa": 59.5}, "structure": {"cell": {"a": 17.772, "b": 3.489, "c": 8.675, "beta": 105.01}, "sites": [["K", "2a", 0, 0, 0], ["Cr", "2d", 0, 0.5, 0.5], ["Cr", "4i", 0.1571, 0, 0.4785], ["Cr", "4i", 0.2051, 0, 0.8327], ["S", "4i", 0.0746, 0, 0.6541], ["S", "4i", 0.2616, 0, 0.345], ["S", "4i", 0.3293, 0, 0.0141], ["S", "4i", 0.4145, 0, 0.675]], "relaxed_in": "r²SCAN", "starting_structure": "a measured one from the Crystallography Open Database"}, "ground_state": {"method": "r²SCAN", "program": "dft", "energy_above_hull_meV_per_atom": 0, "band_gap_eV": 1.07, "magnetic_order": "antiferromagnetic"}, "notes_on_the_results": {"notes": ["With 2% less and more volume (steps of 0.02 in ln V), and the shape and atoms relaxed, in the same magnetic order, the pressure changes by +1.24 and −1.14 GPa, which is a bulk modulus of 59.5 GPa. Each 1% of volume changes a by 0.36%, b by 0.24% and c by 0.46%, and the angles too.", "The r²SCAN gap changes by −39 meV when squeezed and by +35 meV when stretched, so dE/d ln V is 1.84 eV and dE/dP is −30.9 meV per GPa.", "The least direct gap changes by −39 meV when squeezed and by +36 meV when stretched, so its dE/d ln V is 1.89 eV and its dE/dP is −31.7 meV per GPa.", "The integral of the spin density's size, which is 1.16 μB per atom, changes by −0.65% when squeezed and by +0.64% when stretched, so d ln m/d ln V is 0.32.", "The remaining notes are on the crystal's structure and ground state.", "Against the structure on which the magnetic orders were first compared, the lowest one's relaxation strains the crystal by up to 1.4% and shifts atoms by up to 0.09 Å.", "Without a U, the gap in r²SCAN of a compound with moments on an open d shell can be several times too narrow."]}, "run_times": {"this_property": ["r²SCAN relaxation in a fixed cell, 7 runs (28 atoms, 96 k-points, spin-polarised): from 32 s (2 steps) to 69 s (4 steps) on 16 vCPUs (AMD EPYC), summing to 5.9 min.", "r²SCAN single point with band energies, 3 runs (28 atoms, 96 k-points, spin-polarised): from 26 s to 33 s (both of those: bands at 37 k-points) on 16 vCPUs (AMD EPYC), summing to 90 s.", "Together these used 2.0 vCPU-hours."]}}